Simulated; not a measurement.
{"formula": "BaLuHO2", "space_group": "P3_221", "property": "spin–orbit splittings at the band edges", "method": {"name": "r²SCAN with spin–orbit coupling", "program": "dft", "known_error": "In our tests on 11 semiconductors with no atom heavier than tellurium, r²SCAN's split-off energies were typically 5% under the measured ones (in Carrier and Wei, arXiv:cond-mat/0403409), while its gaps are usually too narrow, and its spin splittings have had only one test against measurement (Sakano et al., arXiv:1205.3005)."}, "notes": ["The bands, and so the gap, were made self-consistent with spin–orbit coupling, with no atom moved.", "r²SCAN puts lutetium's filled 4f level too high, so it may form the valence top here or mix into it, where a real crystal's doesn't.", "Coordinates of k are in the reciprocal axes of the conventional cell.", "The remaining notes are on the crystal's structure and ground state.", "The gap in r²SCAN is typically 20 to 30% too narrow, by our tests."], "values": {"r²SCAN_gap_without_the_coupling_eV": 4.35, "r²SCAN_gap_with_the_coupling_eV": 4.26, "valence_top_at": "H", "conduction_bottom_at": "near k = (0.08, 0.08, 0.5)", "valence_spin_splitting_meV": 0, "conduction_spin_splitting_meV": 12}, "structure": {"cell": {"a": 6.078, "c": 7.394}, "sites": [["Ba", "3a", 0.3386, 0, "2/3"], ["Lu", "3b", 0.3523, 0, "1/6"], ["O", "6c", 0.1242, 0.6354, 0.0335], ["H", "3a", 0.877, 0, "2/3"]], "relaxed_in": "r²SCAN", "starting_structure": "a guess, made by putting other elements into another crystal's structure, and relaxing or resizing it with learned potentials"}, "ground_state": {"method": "r²SCAN", "program": "dft", "energy_above_hull_meV_per_atom": 0, "magnetic_order": "none"}, "notes_on_the_results": {"notes": ["Without the coupling, neither edge is a threefold level that lies clear of the other bands, so no split-off energy is given.", "Spins at the valence edge: the band's two branches lie within 1 meV of each other. The edge is a valley away from the k-points at which time reversal makes them meet, so it has no linear coefficient. Of such points the band comes nearest to the edge at A, 94 meV lower, near which its branches part by 2αk, with α of 0.09 eV Å in every direction.", "Spins at the conduction edge: the band's two branches lie 12 meV apart. The edge lies 0.172 Å⁻¹ from A, where time reversal makes them meet, and 21 meV lower than the band there. That is more than the splitting, so the edge has been moved by something else, and no linear coefficient describes it."]}, "run_times": {"this_property": ["r²SCAN+SOC single point with band energies (15 atoms, 36 k-points, with a search for the band edges over many further k-points): 40 s on 16 vCPUs (AMD EPYC)."]}}